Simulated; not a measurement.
{"formula": "Sn5BiSb4", "space_group": "I4/mmm", "property": "optical response and colour of a metal", "method": {"name": "r²SCAN+rVV10", "program": "dft", "known_error": "In our tests on 21 metals, its reflectance near 633 nm missed the measured one by 4 percentage points in the median, but by 19 to 28 in copper, TiN and AuAl₂, and in an earlier test by 38 in VN."}, "notes": ["The spectrum is that of independent particles, without local fields or spin–orbit coupling. The free electrons' damping isn't calculated, but taken as 0.1 eV. The transitions between bands are smeared by 0.1 eV, and their lifetimes, which would smooth peaks and dips, are left out.", "A reflectance is a flat surface's at normal incidence, and the colour is that of its mirror reflection in daylight. They and ε are means over polarisations. The film is free-standing and has that mean ε, and the sunlight is AM1.5G. The sphere is far smaller than the wavelength, and a value for a range is a mean over photon energy.", "The lowest plasmon is taken as the first energy at which ε₁ rises through zero with an ε₂ under 2, or under 5 if that zero is sharp. The strongest peak of energy loss can lie far higher."], "structure": {"cell": {"a": 4.35, "c": 30.586}, "sites": [["Sn", "2a", 0, 0, 0], ["Sn", "4e", 0, 0, 0.1996], ["Sn", "4e", 0, 0, 0.3977], ["Bi", "2b", 0, 0, 0.5], ["Sb", "4e", 0, 0, 0.1003], ["Sb", "4e", 0, 0, 0.2993]], "relaxed_in": "r²SCAN+rVV10", "starting_structure": "a calculated one from the Alexandria database"}, "values": {"unscreened_plasma_energy_of_free_electrons_eV": 8.37, "least_unscreened_plasma_energy_over_polarisations_eV": 8.25, "polarisation_of_plasmon_and_onset": "none, as they are those of the mean ε", "lowest_plasmon_eV": 4.99, "interband_onset_eV": null, "width_of_clear_window_above_plasmon_eV": 0.0, "reflectance_percent": {"450 nm": 87, "550 nm": 86, "633 nm": 86, "650 nm": 86}, "permittivity_at_633_nm": {"ε1": -37, "ε2": 21}, "interband_ε2": {"0.5 eV": 10, "0.75 eV": 26, "1 eV": 110, "1.25 eV": 57, "1.5 eV": 47, "2 eV": 19, "3 eV": 4.7, "5 eV": 2.0}, "plasmonic_quality_−ε1/ε2_at_633_nm": 1.8, "colour_CIELAB": {"L*": 94, "a*": 0, "b*": -1, "C*": 1}, "sunlight_absorbed_by_an_opaque_piece_percent": 15, "daylight_through_a_10_nm_film_percent": 14, "width_of_hyperbolic_range_eV": 0.0, "absorption_of_a_small_sphere_in_water_um2_per_um3": {"400 to 700 nm": 5.0, "700 to 1350 nm": 1.4}, "mean_interband_ε2_from_800_to_2500_nm": 53}, "ground_state": {"method": "r²SCAN+rVV10", "program": "dft", "energy_above_hull_meV_per_atom": 23, "magnetic_order": "none"}, "notes_on_the_results": {"notes": ["The free electrons' plasma energy is 8.37 eV (8.4 across c and 8.2 along c). With the transitions between bands, the lowest plasmon lies at 4.99 eV, where the mean ε₁ rises through zero and ε₂, with the free electrons' part, is 1.9. By axis, the lowest plasmons are: 4.99 eV across c and 4.98 eV along c.", "Up to 8 eV, the mean ε₂ of the transitions between bands has local peaks of 112 at 1.0 eV and 7.8 at 5.9 eV. It is already over 1 at 0.3 eV, the lowest energy that is looked at, so no onset is given. But it falls under 1 higher up. Counting only energies below 5 eV, it stays there longest from 4.63 eV, and that stretch ends at 4.83 eV. It is over 1 at the plasmon, so no clear window, in which it would stay under 1, opens there.", "Between 0.5 and 5 eV, a small sphere of it in water absorbs with its most prominent peak at 4.60 eV, where its cross-section for each volume is 452 μm² per μm³ and ε is −3.5 + 1.1i. The sphere's plasmon needs ε₁ near −3.5 and a small ε₂."]}, "run_times": {"this_property": ["r²SCAN+rVV10 single point with independent-particle optics (10 atoms, 200 k-points, 154 bands, k·p interpolation between the k-points): 2.8 min on 4 vCPUs (AMD EPYC)."]}}